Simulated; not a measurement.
{"formula": "HgPbP14", "space_group": "Pnma", "property": "point defect", "of": {"defect": "Pb vacancy"}, "method": {"name": "r²SCAN supercell at one k-point, searched from several starting structures in PBEsol, corrected for its size, and set against HSE06's band edges", "program": "VASP 6.6.1, with our DFT code for the band edges and the permittivity, and pydefect 0.10.1 for the correction"}, "notes": ["Charges from +2 to −2 were calculated, in a supercell of 64 atoms whose images lie 9.9 Å apart. There, at one mean-value k-point, away from Γ, VASP relaxed 15 defect structures with PBEsol, and then, with r²SCAN, the best at each charge that the defect held. A relaxation stops, often at its first step in the second functional, once it is predicted to gain under 4 meV more in the first or 8 meV in the second, and that gain is counted. One that runs out of steps may have up to 50 meV left. The size correction (after Kumagai and Oba) uses a static permittivity of 11.0 to 18.9 by axis.", "The band edges are HSE06's, by our DFT code, 2.0 eV apart. Aligned by the mean electrostatic potential, HSE06's valence-band top lies 0.27 eV below r²SCAN's, and its conduction-band bottom 0.19 eV above r²SCAN's, whose gap is 1.59 eV with the supercell's settings. These values leave out spin–orbit coupling, which narrows the ground state's gap by 0.03 eV. Unless it is said below, a deep level stays put while those edges move, so its depth changes by that edge's shift."], "caution": "Some of these results are doubtful; see the notes after them.", "values": {"stable_charges": null, "transition_levels": null, "formation_energy_with_fermi_level_at_valence_band_top_eV": null, "formation_energy_with_fermi_level_in_mid_gap_eV": null}, "structure": {"cell": {"a": 13.229, "b": 9.874, "c": 11.041}, "sites": [["Hg", "4c", 0.1851, 0.25, -0.0004], ["Pb", "4c", 0.3256, 0.25, 0.5917], ["P", "4c", 0.0279, 0.25, 0.8395], ["P", "4c", 0.0887, 0.25, 0.3936], ["P", "4c", 0.3276, 0.25, 0.8464], ["P", "4c", 0.4502, 0.25, 0.2233], ["P", "8d", 0.0249, 0.5766, 0.8472], ["P", "8d", 0.0799, 0.5784, 0.4107], ["P", "8d", 0.0598, 0.0831, 0.7128], ["P", "8d", 0.1387, 0.0484, 0.1357], ["P", "8d", 0.1788, 0.0771, 0.326]], "relaxed_in": "r²SCAN", "starting_structure": "a measured one from the Crystallography Open Database"}, "ground_state": {"method": "r²SCAN", "program": "our DFT code", "energy_above_hull_meV_per_atom": 0, "magnetic_order": "none"}, "notes_on_the_results": {"notes": ["The defect's levels aren't settled, since at a charge of +2 the whole cell rearranged. Started from the same rearrangement, the perfect supercell gains nothing that matters in PBEsol, so the rearrangement is the defect's own, and reaches too far for this cell.", "The study goes on without counting those runs of the defect, so none of the numbers below is settled. That leaves no calculated state at a charge of +2, though one there may be stable. It may lie far lower, so any formation energy below may be far too high, and any charge beyond those that were calculated is a guess. As the Fermi level rises through the gap, the defect's charge goes from 0 to −2. (0/−2) lies 0.94 eV above the valence-band top and 1.10 eV below the conduction-band bottom. It takes more than one electron at once (negative U), and there the charge −1 lies 0.17 eV higher.", "At a charge of 0, its 4 nearest P (at first 2.78 to 3.02 Å away) move by 0.1 to 0.7 Å inwards, and two P have formed a bond of 2.24 Å. At a charge of −2, its 4 nearest P (at first 2.78 to 3.02 Å away) move about 0.15 Å inwards.", "Formation energy, not settled: 0.92 eV with the Fermi level in mid-gap (1.09 eV at the valence-band top and −1.12 eV at the conduction-band bottom), under the conditions of growth that favour the defect most, with a chemical potential, counted from the element at 0 K, of −0.93 eV for Pb, in equilibrium with elemental P and solid HgP₂ (structure by analogy). Under the conditions that favour it least, it costs 0.89 eV more. Where the energy is below zero, the defect would form until it had moved the Fermi level.", "At a charge of −1 the defect can capture a hole from the valence-band top, which frees 1.11 eV. Its luminescence isn't settled, since its levels aren't, so these numbers are only for information. The atoms then move, by 15.0 amu^½ Å in mass-weighted distance, and give 0.68 eV to phonons, so the emission peaks at 0.43 eV. Of that relaxation, 0.05 eV is the correction for the cell's size, mostly for the ions' polarisation beyond it. The motion and its forces are only those within the cell. By the forces that set off that motion, the phonons' mean energy is 14 meV, and so the Huang–Rhys factor is 48. That makes the band 0.23 eV wide at half its height in the cold, and 0.45 eV at 300 K. The two states' parabolas cross 0.07 eV up, which is the classical barrier to capture without light. Any error in HSE06's gap passes into these energies. This capture is at the level (0/−1), 1.11 eV above the valence-band top and 0.93 eV below the conduction-band bottom. That isn't among the levels above, since the state at a charge of −1 misses being stable by 0.17 eV where it comes nearest. In that state, with one unpaired electron and 44% of the atoms' spin on two P, its 4 nearest P (at first 2.78 to 3.02 Å away) move by 0.1 to 0.3 Å inwards.", "At a charge of +2 at least one starting structure didn't settle, or rearranged the whole cell, and is left out.", "These further numbers aren't settled. A state at a charge of +2 isn't counted, since the whole cell rearranged. If it is counted, then by r²SCAN's own states, at +2, +1, 0, −1 and −2, the uncounted state at a charge of +2 misses being stable by 0.26 eV. A carrier in a wide orbital is counted from its band edge there, and moves with it from r²SCAN to HSE06. The energy of so spread a hole depends on the cell. At its one k-point, the perfect crystal's highest filled level lies 0.13 eV below the valence-band top.", "The remaining notes are on the crystal's structure and ground state.", "The crystal's relaxation moved far from the starting structure.", "Its volume ends 6% larger than in the measured structure from which it began, which is beyond the usual error.", "Spin–orbit coupling narrows the gap in r²SCAN little, if at all. In our tests on such compounds of Pb, Bi or Po, that gap was typically 20 to 30% narrower than HSE06's, which may itself be too wide."], "on_the_method": {"known_error": "This sort of defect wasn't checked systematically, but donors' levels deeper than 0.1 eV were 0.4 eV from measured ones on average, and anion vacancies' 0.6 eV; formation energies were 0.5 eV off for Schottky and Frenkel pairs, nearly all in halides, and a like calculation of neutral oxygen vacancies was 0.8 eV off."}}, "run_times": {"this_property": ["Our DFT code, r²SCAN single point (64 atoms, 8 k-points): 16 s on 16 vCPUs (AMD EPYC).", "Our DFT code, HSE06 single point with band energies (64 atoms, 4 k-points, bands at 2 k-points): 8.0 min on 32 vCPUs (AMD EPYC).", "Our DFT code, r²SCAN single point with band energies (64 atoms, 3×3×3 k-mesh, bands at 4 k-points): 22 s on 16 vCPUs (AMD EPYC).", "Our DFT code, r²SCAN DFPT Γ-point phonons, permittivity and Born charges with their ground state (64 atoms, 18 k-points, further k-points of its own for the field's response): 14 min on 16 vCPUs (AMD EPYC).", "pydefect, finite-size charge corrections, 16 runs: 2 to 3 s each on 4 vCPUs (AMD EPYC), summing to 38 s.", "Its runs, timed or not, include those on the perfect crystal, and any on an element, but not those behind its hull of competing phases."]}}